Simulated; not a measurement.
{"formula": "Ag3NbSe4", "space_group": "P-43m", "property": "electric field gradients and quadrupole couplings", "method": {"name": "r²SCAN+rVV10", "program": "dft", "known_error": "In our tests on 74 crystals, 83 quadrupole couplings of various elements lay typically 10% from the measured ones, and within 25% four times in five, though small ones can be far off."}, "notes": ["The gradients are for atoms at rest. Vzz is the tensor's principal value of largest size.", "The remaining notes are on the crystal's structure and ground state.", "r²SCAN+rVV10 puts Cu's and Ag's filled d levels too high, so such a compound's gap is typically 0.6 to 1.1 eV too narrow, and can close."], "values": {"sites": {"Ag": {"Vzz_1e21_V_per_m2": -4.22, "asymmetry": 0.0, "Vzz_axis": "along ⟨100⟩"}, "Nb": {"Vzz_1e21_V_per_m2": 0.0}, "Se": {"Vzz_1e21_V_per_m2": -4.07, "asymmetry": 0.0}}}, "structure": {"cell": {"a": 6.126}, "sites": [["Ag", "3c", 0, 0.5, 0.5], ["Nb", "1b", 0.5, 0.5, 0.5], ["Se", "4e", 0.2658, 0.2658, 0.2658]], "relaxed_in": "r²SCAN+rVV10", "starting_structure": "a calculated one, made by putting other elements into a structure from the Materials Project or the Crystallography Open Database and relaxing it with the learned potential PET-OMat"}, "ground_state": {"method": "r²SCAN+rVV10", "program": "dft", "energy_above_hull_meV_per_atom": 23, "magnetic_order": "none"}, "notes_on_the_results": {"notes": ["Among the atoms of Ag, Vzz lies along 3 different directions.", "By Löwdin's projections, Ag's d orbitals hold 9.82 electrons, and dxy + dx²−y² − (dxz + dyz)/2 − dz² is +0.03, with z along the axis of Vzz. These counts move charge from anions to cations, so they compare only between sites with like neighbours, and to about 0.03 electron. A positive imbalance makes Vzz more positive, but uneven p orbitals, which aren't counted, often outweigh it."]}, "run_times": {"this_property": ["r²SCAN+rVV10 single point with electric field gradients (8 atoms, 256 k-points): 14 s on 4 vCPUs (AMD EPYC).", "r²SCAN+rVV10 single point (8 atoms, 256 k-points): 17 s on 4 vCPUs (AMD EPYC).", "Together these used 2.1 vCPU-minutes."]}}